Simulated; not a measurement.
{"formula": "Sr3LaCr2Mo2O12", "space_group": "Pm", "property": "a calculation that gave no result", "of": {"calculation": "magnetocrystalline anisotropy", "settings": {"functional": "r2SCAN", "self-consistent": false}}, "method": {"name": "magnetocrystalline anisotropy, for the crystal as relaxed in r²SCAN+U (U = 1 eV on Cr and 2.7 eV on Mo)", "program": "dft"}, "notes": ["The remaining notes are on the crystal's structure and ground state.", "The gap in r²SCAN+U may be too narrow, but a U on Mo or W can also open a gap in a crystal that is really a metal.", "r²SCAN+U can choose the wrong magnetic order, or give one to a crystal that really has none."], "structure": {"cell": {"a": 5.616, "b": 5.566, "c": 7.787, "beta": 90.37}, "sites": [["Sr", "1a", 0, 0, 0], ["Sr", "1a", 0.0051, 0, 0.497], ["Sr", "1b", 0.4949, 0.5, 0.499], ["La", "1b", 0.5036, 0.5, 0.0006], ["Cr", "1a", 0.5002, 0, 0.2483], ["Cr", "1b", 1.0001, 0.5, 0.7491], ["Mo", "1a", 0.4987, 0, 0.7469], ["Mo", "1b", 1.0013, 0.5, 0.2511], ["O", "1a", 0.4535, 0, 0.994], ["O", "1a", 0.5491, 0, 0.5062], ["O", "1b", 0.0713, 0.5, 0.9954], ["O", "1b", 0.9412, 0.5, 0.5038], ["O", "2c", 0.251, 0.2509, 0.7239], ["O", "2c", 0.2564, 0.249, 0.2719], ["O", "2c", 0.7419, 0.2516, 0.2174], ["O", "2c", 0.7448, 0.2557, 0.7851]], "relaxed_in": "r²SCAN+U (U = 1 eV on Cr and 2.7 eV on Mo)", "starting_structure": "a calculated one from the Materials Project"}, "ground_state": {"method": "r²SCAN+U", "program": "dft", "energy_above_hull_meV_per_atom": 15, "magnetic_order": "ferrimagnetic"}, "notes_on_the_results": {"notes": ["The anisotropy is not settled, since the spins' response to spin–orbit coupling comes out unstable. An unstable response may be the method's fault, or the calculated collinear order may be no minimum."]}, "run_times": {"this_calculation": ["r²SCAN single point with force-theorem magnetic anisotropy, stopped by an error, 3 runs (20 atoms, 64 k-points, spin-polarised): 77 s to 2.0 min each on 16 vCPUs (AMD EPYC), summing to 4.7 min."]}}